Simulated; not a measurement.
{"formula": "Y3GaSi", "space_group": "Cmmm", "property": "electric field gradients and quadrupole couplings", "method": {"name": "r²SCAN", "program": "dft", "known_error": "In our tests on 74 crystals, 83 quadrupole couplings of various elements lay typically 10% from the measured ones, and within 25% four times in five, though small ones can be far off."}, "notes": ["The gradients are for atoms at rest. Vzz is the tensor's principal value of largest size. A coupling is the size of eQVzz/h, for the isotope's tabulated quadrupole moment Q (Stone, IAEA, INDC(NDS)-0833, 2021). A site's number counts its element's sites in the structure's order."], "caution": "Some of these results are doubtful; see the notes after them.", "structure": {"cell": {"a": 10.629, "b": 10.754, "c": 4.304}, "sites": [["Y", "4e", 0.25, 0.25, 0], ["Y", "4h", 0.1801, 0, 0.5], ["Y", "4j", 0, 0.3276, 0.5], ["Ga", "4i", 0, 0.1197, 0], ["Si", "4g", 0.3853, 0, 0]], "relaxed_in": "r²SCAN", "starting_structure": "a calculated one, made by putting other elements into a structure from the Materials Project or the Crystallography Open Database and relaxing it with the learned potential PET-OMat"}, "values": {"sites": {"Y1": {"Vzz_1e21_V_per_m2": 4.33, "asymmetry": 0.57}, "Y2": {"Vzz_1e21_V_per_m2": 2.9, "asymmetry": 0.02}, "Y3": {"Vzz_1e21_V_per_m2": 3.55, "asymmetry": 0.77}, "Ga": {"Vzz_1e21_V_per_m2": -3.99, "asymmetry": 0.43, "Vzz_axis": "along a", "isotope": "69Ga", "quadrupole_coupling_size_MHz": 16.5, "highest_NQR_line_MHz": 8.49}, "Si": {"Vzz_1e21_V_per_m2": 2.88, "asymmetry": 0.43}}}, "ground_state": {"method": "r²SCAN", "program": "dft", "energy_above_hull_meV_per_atom": 31, "magnetic_order": "none"}, "notes_on_the_results": {"notes": ["By Löwdin's projections, Ga's p orbital along the axis of Vzz holds 0.98 electrons, and the two across it 0.85 each on average. These counts move charge from anions to cations, so they compare only between sites with like neighbours, and to about 0.03 electron. In our tests an imbalance of under 0.2 electron followed the gradient poorly.", "At Y1, Y2, Y3 and Si, a coarser mesh of k-points may change the gradient by up to a quarter, or by 0.04 × 10²¹ V/m² where it is small."]}, "run_times": {"this_property": ["r²SCAN single point with electric field gradients, 2 runs (10 atoms): 17 s (720 k-points) and 19 s (1,620 k-points) on 16 vCPUs (AMD EPYC).", "r²SCAN single point (10 atoms, 350 k-points): 29 s on 4 vCPUs (AMD EPYC).", "Together these used 12 vCPU-minutes."]}}